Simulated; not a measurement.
{"formula": "KAgPaTe3", "space_group": "Cmcm", "property": "effective masses", "method": {"name": "r²SCAN+rVV10 without spin–orbit coupling or phonons, as the bare bands' conductivity masses, averaged over each edge's carriers at 300 K", "program": "The DFT code and BoltzTraP2 26.3.1"}, "notes": ["A carrier's mass is the harmonic mean over directions.", "The distance to the next band is the least at one k-point, among the states within 0.1 eV of the edge.", "The masses are averaged over magnetic domains.", "Spin–orbit coupling splits a degenerate valence top, and can make the holes' density-of-states mass lighter.", "The moments are held in their order, which a real crystal may have lost at 300 K. Another order, even of nearly the same energy, can halve or double a heavy mass.", "Values are capped at 50 mₑ. A heavier mass is only rough, and the interpolation's noise can make it far too light.", "In reality an actinide's 5f bands are much changed by spin–orbit coupling and by correlation, which are left out, so the figures for any edge that is made of them are only a rough guide.", "The remaining notes are on the crystal's structure and ground state.", "Few compounds of Pa have been made, so a missing competing phase is likelier than usual.", "A partly filled 5f shell has several states in r²SCAN, and a calculation can end in one that is up to 0.1 eV per atom above the lowest, with another gap and another ranking of the magnetic orders.", "With moments on an open 5f shell, the gap in r²SCAN+rVV10 was typically one to two thirds of HSE06's in our tests, both without spin–orbit coupling, which may narrow them.", "With spin–orbit coupling a gap in r²SCAN+rVV10 is usually too narrow, so it needn't be nearer the real one than the gap without.", "r²SCAN+rVV10 can choose the wrong magnetic order, or give one to a crystal that really has none."], "caution": "Some of these results are doubtful; see the notes after them.", "structure": {"cell": {"a": 4.473, "b": 15.305, "c": 11.553}, "sites": [["K", "4c", 0, 0.2458, 0.25], ["Ag", "4c", 0, 0.5348, 0.25], ["Pa", "4a", 0, 0, 0], ["Te", "4c", 0, 0.9237, 0.25], ["Te", "8f", 0, 0.3641, 0.5505]], "relaxed_in": "r²SCAN+rVV10", "starting_structure": "a calculated one from the Open Quantum Materials Database"}, "values": {"electron_mass_mₑ": 5.7, "electron_masses_by_direction_mₑ": {"along a": 2.5, "along b": 12, "along c": 24}, "electron_density_of_states_mass_mₑ": 8.7, "effective_density_of_conduction_states_at_300_K_per_cm3": 6.4e+20, "distance_to_the_next_conduction_band_of_its_spin_eV": 0.0, "hole_mass_mₑ": "over 50", "hole_masses_by_direction_mₑ": {"along a": "over 50", "along c": "over 50", "along b": "over 50"}, "hole_density_of_states_mass_mₑ": 25, "effective_density_of_valence_states_at_300_K_per_cm3": 3.1e+21, "distance_to_the_next_valence_band_of_its_spin_eV": 0.0}, "ground_state": {"method": "r²SCAN+rVV10", "program": "dft", "energy_above_hull_meV_per_atom": 0, "magnetic_order": "antiferromagnetic"}, "notes_on_the_results": {"notes": ["Holes: 78 mₑ along a, 180 along c and 1300 along b, with a harmonic mean of 160. Their density-of-states mass, with all bands and valleys, is 24.7 mₑ. Two bands of one spin meet at the edge, to within 5 meV.", "HSE06 puts a band edge in another valley, so the masses may differ from these.", "The gap of these bands, 0.80 eV, is well under HSE06's, 1.90, so their edges may be other states than the real ones, or have other shapes.", "The magnetic cell is twice as large as the crystal's primitive cell. That folds the bands, so the next band can be the same one, brought from another wavevector.", "The remaining notes are on the crystal's structure and ground state.", "The ground state's moments on protactinium are the spins alone, without the orbital moments that spin–orbit coupling brings. The real moments on protactinium, and their order, may be quite different, or they may vanish.", "The ground state's band edges weren't searched for again with spin–orbit coupling, so its gap with that may be too wide."], "on_the_method": {"known_error": "We have no test on magnets or on bands as narrow as its electrons' and holes', whose masses depend strongly on the functional, and whose real carriers often hop as small polarons."}}, "run_times": {"this_property": ["r²SCAN+rVV10 single point with band energies, 6 runs (24 atoms, 60 k-points, spin-polarised): from 79 s (bands at 2 k-points) to 8.3 min (bands at 320 k-points) on 16 vCPUs (Intel Xeon), summing to 28 min.", "BoltzTraP2, band interpolation and Boltzmann transport (24 atoms, 20 bands, 433 irreducible k-points): 4 s on 4 vCPUs (Intel Xeon).", "Together these used 7.5 vCPU-hours."]}}